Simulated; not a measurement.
{"formula": "Rb6Si10O23", "space_group": "Amm2", "property": "effective masses", "method": {"name": "r²SCAN without spin–orbit coupling or phonons, as the bare bands' conductivity masses, averaged over each edge's carriers at 300 K", "program": "The DFT code and BoltzTraP2 26.3.1", "known_error": "We have no test on bands as narrow as its holes', whose masses depend strongly on the functional, and whose real carriers often hop as small polarons, while in our tests the electrons' masses of 12 semiconductors were 8% off HSE06's."}, "notes": ["A carrier's mass is the harmonic mean over directions.", "The distance to the next band is the least at one k-point, among the states within 0.1 eV of the edge.", "Values are capped at 50 mₑ. A heavier mass is only rough, and the interpolation's noise can make it far too light.", "Coordinates of k are in the reciprocal axes of the conventional cell.", "The remaining notes are on the crystal's structure and ground state.", "The gap in r²SCAN is typically 20 to 30% too narrow, by our tests."], "structure": {"cell": {"a": 8.06, "b": 16.308, "c": 9.344}, "sites": [["Rb", "2a", 0, 0, 0], ["Rb", "2b", 0.5, 0, 0.0076], ["Rb", "4d", 0, 0.1215, 0.6356], ["Rb", "4e", 0.5, 0.1189, 0.6487], ["Si", "4c", 0.1997, 0, 0.3559], ["Si", "8f", 0.1906, 0.1955, 0.9734], ["Si", "8f", 0.3119, 0.1731, 0.2745], ["O", "2a", 0, 0, 0.3256], ["O", "4c", 0.2481, 0, 0.5184], ["O", "4d", 0, 0.1872, 0.0346], ["O", "4e", 0.5, 0.1854, 0.3337], ["O", "8f", 0.1906, 0.2147, 0.3906], ["O", "8f", 0.2493, 0.1208, 0.881], ["O", "8f", 0.2705, 0.077, 0.2582], ["O", "8f", 0.2999, 0.2159, 0.1191]], "relaxed_in": "r²SCAN", "starting_structure": "a measured one from the Crystallography Open Database"}, "values": {"electron_mass_mₑ": 0.48, "electron_masses_by_direction_mₑ": {"along c": 0.47, "along b": 0.47, "along a": 0.49}, "electron_density_of_states_mass_mₑ": 0.47, "effective_density_of_conduction_states_at_300_K_per_cm3": 8.1e+18, "conduction_bottom_at": "Γ", "distance_to_the_next_conduction_band_eV": 2.16, "hole_mass_mₑ": 12, "hole_masses_by_direction_mₑ": {"along a": 4.3, "along c": "over 50", "along b": "over 50"}, "hole_density_of_states_mass_mₑ": 14, "effective_density_of_valence_states_at_300_K_per_cm3": 1.3e+21, "valence_top_at": "zone-boundary point k = (0.5, 1, 0)", "distance_to_the_next_valence_band_eV": 0.0}, "ground_state": {"method": "r²SCAN", "program": "dft", "energy_above_hull_meV_per_atom": 0, "magnetic_order": "none"}, "notes_on_the_results": {"notes": ["Holes, whose edge lies at the zone-boundary point k = (0.5, 1, 0): 4.29 mₑ along a, 79 along c and 210 along b, with a harmonic mean of 12.0. Their density-of-states mass, with all bands and valleys, is 13.6 mₑ. At the edge's own wavevector, the next band lies 0.02 eV lower. Among the states within 0.1 eV of the edge, that vertical distance falls to zero."]}, "run_times": {"this_property": ["r²SCAN single point with band energies, 5 runs (39 atoms, 16 k-points): from 23 s (bands at 24 k-points) to 2.5 min (bands at 320 k-points) on 16 vCPUs (AMD EPYC), summing to 7.2 min.", "r²SCAN single point with band energies (39 atoms, 16 k-points, bands at 4 k-points): 29 s on 4 vCPUs (AMD EPYC).", "BoltzTraP2, band interpolation and Boltzmann transport (39 atoms, 13 bands, 194 irreducible k-points): 8 s on 4 vCPUs (Intel Xeon).", "Together these used 2.0 vCPU-hours."]}}